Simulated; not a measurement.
{"formula": "KAgBeF5", "space_group": "C2/c", "property": "band gap", "method": {"name": "HSE06, without phonons or spin–orbit coupling", "program": "dft", "known_error": "We have no test on such magnets, and in our tests on 44 magnetic insulators of 3d metals HSE06 missed the measured gap by 0.7 eV on average."}, "notes": ["HSE06's band edges were sought on its k-mesh, at points where the ground state's bands lie at or near their edges, and where its own levels pointed to a narrower gap. So a place that symmetry doesn't fix is usually taken from those bands, and is only rough.", "Coordinates of k are in the reciprocal axes of the conventional cell.", "The remaining notes are on the crystal's structure and ground state.", "r²SCAN can choose the wrong magnetic order, or give one to a crystal that really has none."], "structure": {"cell": {"a": 6.881, "b": 9.857, "c": 7.521, "beta": 115.95}, "sites": [["K", "4e", 0, 0.3363, 0.25], ["Ag", "4a", 0, 0, 0], ["Be", "4e", 0, 0.6771, 0.25], ["F", "4e", 0, 0.0766, 0.25], ["F", "8f", 0.0961, 0.2387, 0.6368], ["F", "8f", 0.1745, 0.424, 0.9049]], "relaxed_in": "r²SCAN", "starting_structure": "a calculated one from the Alexandria database"}, "values": {"band_gap_eV": 2.95, "gap_type": "indirect", "valence_top_at": "zone-boundary point k = (0.5, 0.5, 0)", "conduction_bottom_at": "zone-boundary point k = (0.5, 0.5, −0.5)", "least_direct_gap_eV": 3.04, "least_direct_gap_at": "near k = (0.38, 0.48, −0.61)", "sizes_of_the_largest_moments_within_atomic_spheres_μB": {"Ag": 0.61}}, "ground_state": {"method": "r²SCAN", "program": "dft", "energy_above_hull_meV_per_atom": 27, "band_gap_eV": 1.1, "magnetic_order": "antiferromagnetic"}, "run_times": {"this_property": ["HSE06 single point with band energies (16 atoms, 45 k-points, bands at 8 k-points, spin-polarised): 77 s on 16 vCPUs (Intel Xeon)."]}}